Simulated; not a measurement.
{"subject": "A step of wet etching: the Ga–P bond of Ga(OH)₂(H₂O)–PH₂, attacked in water by Cl₂, as an oxidant, with 3 further water molecules", "context": "The cluster is a free molecule that stands for one site of GaP, with no lattice to hold it. A metal starts with at most four neighbours here, fewer than it has in many solids, and so may react far more easily than its film. Its levels include its uptake of water, which is taken to be fast, so they aren't like for like with a nonmetal's. It can take up only the case's own few waters, which it shares with any second metal, so it may still have too few. The etchant is met in HCl with an oxidant. Clusters and etchants are crossed systematically, so this needn't be a workable etch, and one step's rate isn't a film's etch rate.", "cluster_smiles": "[OH][Ga:1]([OH])(<-[OH2])[PH2:2]", "etchant_smiles": "[Cl:3][Cl:4]", "numbered_atoms": "1 is the centre, 2 leaves it, and 3 or an atom like it attacks, and parts from 4. Protons on N, O, S and halogens are free to move, so the names are of the starting forms.", "total_charge": 0, "method": {"search": "A learned potential (OrbMol-v2), with a correction for the solvent that we fitted to DFT, searched at random for the complexes, intermediates and saddles, with protons passing directly or by way of the other molecules. It kept only paths on which the named etchant breaks the named bond, though a water may bind the centre too, and which leave the cluster's other bonds whole. So an attack by another of the molecules, on another bond or on a capping group may be faster. Most of that search ran on a quicker network that we taught to copy the potential, which then refined the lowest. A second search tried more of the waters on each metal, and other ways of sharing them and their protons, at the minima and saddles of the likelier paths, and a third did so again at those that then seemed to decide the barrier. DFT converged those that seemed clearly lower, and ωB97M-V chose among them. B3LYP-D4 binds each of a metal's ligands about 10 kJ/mol more weakly than ωB97M-V. That, and its liking for H₃O⁺, were then allowed for in choosing those forms, the paths and the side wells. All structures are closed shells, so no path by way of radicals, or of the solid's own electrons and holes, was searched.", "structures_and_vibrations": "B3LYP-D4 in PySCF, in a C-PCM continuum of water with SMD's radii (but at least 2 Å for metals), then converged the lowest candidates, followed each saddle downhill to both its ends by relaxations in short steps, and gave the vibrations, by differences of its forces. Its basis is def2-SVP on H to F, and def2-TZVP on heavier atoms without the main groups' f functions, with diffuse functions on N, chalcogens and halogens. Every structure, vibration and energy here is from DFT or beyond. ", "energies": "Final energies are single points by PySCF, in the def2-TZVPD basis with density fitting, in SMD's continuum of water at 25 °C, with SMD18's radii for Br and I and at least 2 Å for each metal. Elements past Kr have def2's scalar-relativistic core potentials, and there is no other relativity, no spin–orbit coupling and no counterpoise correction. The second continuum is C-PCM, with 1.2 times the van der Waals radii (1.32 Å for H, and at least 2.4 Å for metals) and no surface tensions. The values in a vacuum are on the same structures. There most ions with two or more negative charges don't bind their last electrons, which only the basis holds in. CCSD(T) is a composite estimate of its basis limit in a vacuum, with ωB97M-V's solvation energy added: Hartree–Fock in quadruple zeta, MP2's correlation extrapolated from triple and quadruple zeta (both by PySCF), and Psi4's DLPNO-CCSD(T) less its local MP2 in triple zeta, with its normal cut-offs, but for a tight one on pairs and looser ones on triples. The bases are jun-cc-pV(n+d)Z for H, B to F and Al to Cl, cc-pwCVnZ for the d block, and aug-cc-pwCVnZ less its highest diffuse shell for the heavier p block, with core potentials from Cu on. The d block's outer cores and the heavier p block's d shells are correlated, and other cores are frozen. On 14 small reactions of ours, the local approximation was 0.014 eV (0.6% of their mean size) from canonical CCSD(T) on average, and at most 0.04 eV (3%), and bound every complex a little too weakly.", "charges_and_bond_orders": "Charges, Wiberg's bond orders (both in intrinsic atomic orbitals) and frontier levels are ωB97M-V's in SMD. Atoms are numbered by their lines in that point's own structure, and angles are in degrees.", "free_energies": "A free energy adds to each method's energy the zero-point and thermal terms of a rigid rotor and harmonic oscillator, with Grimme's free-rotor entropy for soft modes, at 1 mol/L. Each state is the lowest arrangement that was found for it, with no symmetry number or entropy of conformers, so values are for one bond. Changes of conformer and of hydrogen bonds, the moves of protons away from an intermediate's centre or within the reactants' and products' complexes, and a metal's uptake of water are all taken to be fast.", "barriers_and_rates": "The barrier is the largest rise in free energy along the path, from the separate reactants, their complex, or any intermediate that is reached before that rise's top. B3LYP-D4, with estimated thermal terms, judges which minima off the path are so reached. But where such a minimum seemed deep enough to raise the barrier, and its way in lay within about 30 kJ/mol of that top, ωB97M-V at 25 °C settles it for all methods. Every method's barrier is along the path that is lowest by ωB97M-V, which needn't be its own lowest. Rates are Eyring's, with no tunnelling or recrossing. The continuum is that of pure water at 25 °C at every temperature, which is a rough stand-in for a hot or concentrated bath, and its own entropy is counted in the energy. Bringing molecules together costs a gas's entropy here, so a barrier from the separate reactants probably grows too fast with temperature, by roughly 15 kJ/mol in 100 K, and these rates give no reliable activation energy."}, "known_errors": "These calculations missed their check against measurements, in every method. On 31 measured rates of molecules in water, ωB97M-V's barriers are 13 kJ/mol (17%) off on average, which is over a hundredfold in rate. It orders 49 of 53 clearly different pairs of molecules' rates rightly, but its differences are about as far off as the measured ones are large. Against 19 etch rates of Si, Ge and their compounds, each taken as one site's barrier, it's 27 kJ/mol (30%) off, and orders only 16 of 21 clear pairs rightly, so it doesn't predict selectivities. Its 22 activation energies are 30 kJ/mol (51%) too low on average. No molecule tested an oxidation, fluoride's attack on Si, or any bond of Si or Ge but Si–O, and nothing tested HfO₂, ZrO₂, a low-k film or any III–V compound but AlN. For metals, ωB97M-V's barriers are 15 kJ/mol (29%) too low on average for eight exchanges on dissolved Al and Ga. Against nine etch rates of metals' oxides they are 44 (54%) too low, and order only 8 of 14 clear pairs rightly. The products' complex is the lowest oxidised form that was found, which may lie further steps beyond the last saddle. In our own tests, three new searches in place of the one, with an earlier and less thorough way of following them up, moved 102 barriers by 4 kJ/mol (6%) on average, 13 of them by over 10, and by at most 26. Converging and vibrating the structures again in a triple-zeta basis on every atom moved 21 smaller cases' barriers by 1.2 kJ/mol (1.4%) on average, and by at most 4. The forces leave out the grid's response. Adding it, on a finer grid, moved 34 structures' free energies by 0.3 kJ/mol on average (0.4% of a typical barrier), and by at most 3.", "separate_reactants": {"about": "The zero of every level is the cluster alone at 1 mol/L, and the etchant together with its waters at 1 mol/L, each in the continuum. Its metal has taken up no more water there, so the other levels include any that it then binds.", "cluster": {"centre": "Ga2", "centre's_charge": 1.12, "centre's_neighbours": [{"atoms": "Ga2–P5", "group": "PH₂, which leaves", "length_ang": 2.334, "bond_order": 0.93, "charge": -0.23}, {"atoms": "Ga2–O1", "group": "OH", "length_ang": 1.851, "bond_order": 0.69, "charge": -0.94, "hydrogen_bonds_accepted": 0, "angle_from_the_leaving_atom": 122}, {"atoms": "Ga2–O3", "group": "OH", "length_ang": 1.849, "bond_order": 0.69, "charge": -0.94, "hydrogen_bonds_accepted": 0, "angle_from_the_leaving_atom": 123}, {"atoms": "Ga2–O4", "group": "OH₂", "length_ang": 2.085, "bond_order": 0.33, "charge": -0.68, "hydrogen_bonds_accepted": 0, "angle_from_the_leaving_atom": 106}], "highest_filled_eV": -9.185, "lowest_empty_eV": 0.52}, "etchant_with_its_waters": {"molecules": "Cl₂ + 3 H₂O", "highest_filled_eV": -10.722, "imaginary_modes_counted_as_real_per_cm": ["30i"]}}, "mechanism": "oxidation in several steps", "lowest_path_found": [{"point": "held point 1", "what": "No lower saddle was found for this part, in which P5–Cl6 forms and Cl6–Cl7 breaks. In its place this is the structure relaxed with P5–Cl6 held apart, from which DFT falls to the bonded side when it's let go.", "force_left_on_that_bond_eV_per_ang": 0.14, "free_energy_at_25_C_kJ_per_mol": {"ωB97M-V": 0.5, "PBE0-D3(BJ)": -4.0, "r²SCAN-D4": 2.9, "LC-ωPBE-D3(BJ)": -6.4, "ωB97M-V in C-PCM": -10.1}, "energy_without_thermal_terms_by_ωB97M-V_kJ_per_mol": -62.0, "centre": "Ga2", "centre's_charge": 1.1, "centre's_neighbours": [{"atoms": "Ga2–P5", "group": "PH₂, which leaves", "length_ang": 2.335, "bond_order": 0.94, "charge": -0.23}, {"atoms": "Ga2–O3", "group": "OH", "length_ang": 1.864, "bond_order": 0.64, "charge": -0.89, "hydrogen_bonds_accepted": 1, "angle_from_the_leaving_atom": 119}, {"atoms": "Ga2–O4", "group": "OH₂", "length_ang": 2.004, "bond_order": 0.41, "charge": -0.71, "hydrogen_bonds_accepted": 0, "angle_from_the_leaving_atom": 111}, {"atoms": "Ga2–O9", "group": "OH", "length_ang": 1.866, "bond_order": 0.64, "charge": -0.89, "hydrogen_bonds_accepted": 1, "angle_from_the_leaving_atom": 118}], "other_changing_bonds": [{"atoms": "P5–Cl6", "length_ang": 3.685, "bond_order": 0}]}, {"point": "intermediate 1", "what": "an intermediate with the bond whole, and no new group other than water on the metal, after the oxidant has split", "molecules": "GaH₁₀PO₅Cl⁺ + Cl⁻ + H₂O", "free_energy_at_25_C_kJ_per_mol": {"ωB97M-V": -227.8, "PBE0-D3(BJ)": -218.2, "r²SCAN-D4": -228.3, "LC-ωPBE-D3(BJ)": -232.3, "ωB97M-V in C-PCM": -234.5}, "energy_without_thermal_terms_by_ωB97M-V_kJ_per_mol": -309.6, "centre": "Ga2", "centre's_charge": 1.2, "centre's_neighbours": [{"atoms": "Ga2–P5", "group": "PH₂(Cl), which leaves", "length_ang": 2.735, "bond_order": 0.38, "charge": 0.45}, {"atoms": "Ga2–O1", "group": "OH", "length_ang": 1.894, "bond_order": 0.59, "charge": -0.9, "hydrogen_bonds_accepted": 1, "angle_from_the_leaving_atom": 90}, {"atoms": "Ga2–O3", "group": "OH", "length_ang": 1.871, "bond_order": 0.65, "charge": -0.94, "hydrogen_bonds_accepted": 0, "angle_from_the_leaving_atom": 92}, {"atoms": "Ga2–O4", "group": "OH₂", "length_ang": 2.053, "bond_order": 0.38, "charge": -0.7, "hydrogen_bonds_accepted": 0, "angle_from_the_leaving_atom": 86}, {"atoms": "Ga2–O8", "group": "OH₂", "length_ang": 2.072, "bond_order": 0.33, "charge": -0.68, "hydrogen_bonds_accepted": 0, "angle_from_the_leaving_atom": 169}, {"atoms": "Ga2–O9", "group": "OH₂", "length_ang": 2.097, "bond_order": 0.33, "charge": -0.69, "hydrogen_bonds_accepted": 0, "angle_from_the_leaving_atom": 86}], "imaginary_modes_counted_as_real_per_cm": ["36i"]}, {"point": "saddle 1", "what": "Between the two ends of its descents, Ga2–P5 breaks.", "unstable_mode_per_cm": "50i", "that_mode_mostly_changes": ["Ga2–P5"], "free_energy_at_25_C_kJ_per_mol": {"ωB97M-V": -228.1, "PBE0-D3(BJ)": -213.5, "r²SCAN-D4": -223.2, "LC-ωPBE-D3(BJ)": -225.8, "ωB97M-V in C-PCM": -233.4}, "energy_without_thermal_terms_by_ωB97M-V_kJ_per_mol": -305.3, "note": "By ωB97M-V, with the thermal terms, it lies under a neighbouring minimum, and so is no barrier from that side.", "centre": "Ga2", "centre's_charge": 1.32, "centre's_neighbours": [{"atoms": "Ga2–P5", "group": "PH₂(Cl), which leaves", "length_ang": 3.475, "bond_order": 0.1, "charge": 0.35}, {"atoms": "Ga2–O1", "group": "OH", "length_ang": 1.883, "bond_order": 0.62, "charge": -0.9, "hydrogen_bonds_accepted": 1, "angle_from_the_leaving_atom": 99}, {"atoms": "Ga2–O3", "group": "OH", "length_ang": 1.849, "bond_order": 0.69, "charge": -0.93, "hydrogen_bonds_accepted": 0, "angle_from_the_leaving_atom": 74}, {"atoms": "Ga2–O4", "group": "OH₂", "length_ang": 1.989, "bond_order": 0.42, "charge": -0.7, "hydrogen_bonds_accepted": 0, "angle_from_the_leaving_atom": 72}, {"atoms": "Ga2–O9", "group": "OH₂", "length_ang": 2.103, "bond_order": 0.34, "charge": -0.69, "hydrogen_bonds_accepted": 0, "angle_from_the_leaving_atom": 81}, {"atoms": "Ga2–O10", "group": "OH₂", "length_ang": 2.009, "bond_order": 0.38, "charge": -0.67, "hydrogen_bonds_accepted": 0, "angle_from_the_leaving_atom": 164}]}, {"point": "the products' complex", "molecules": "GaH₃O₂Cl₂ + H₃PO + 3 H₂O", "free_energy_at_25_C_kJ_per_mol": {"ωB97M-V": -339.5, "PBE0-D3(BJ)": -343.3, "r²SCAN-D4": -345.5, "LC-ωPBE-D3(BJ)": -364.1, "ωB97M-V in C-PCM": -348.5}, "energy_without_thermal_terms_by_ωB97M-V_kJ_per_mol": -417.9, "centre": "Ga2", "centre's_charge": 1.07, "centre's_neighbours": [{"atoms": "Ga2–P5", "group": "PH₃(O), which leaves", "length_ang": 4.145, "bond_order": 0, "charge": 1.26}, {"atoms": "Ga2–O3", "group": "OH₂", "length_ang": 1.93, "bond_order": 0.47, "charge": -0.73, "hydrogen_bonds_accepted": 0}, {"atoms": "Ga2–O4", "group": "OH", "length_ang": 1.84, "bond_order": 0.66, "charge": -0.88, "hydrogen_bonds_accepted": 1}, {"atoms": "Ga2–Cl6", "group": "Cl", "length_ang": 2.199, "bond_order": 0.85, "charge": -0.42, "hydrogen_bonds_accepted": 0}, {"atoms": "Ga2–Cl7", "group": "Cl", "length_ang": 2.207, "bond_order": 0.84, "charge": -0.42, "hydrogen_bonds_accepted": 0}]}], "barrier": {"at_25_C_kJ_per_mol": {"ωB97M-V": 0.5, "PBE0-D3(BJ)": 4.7, "LC-ωPBE-D3(BJ)": 6.4, "ωB97M-V in C-PCM": 1.1}, "range_over_the_methods_kJ_per_mol": 5.9, "by_ωB97M-V_it_runs": "from the separate reactants to held point 1", "its_parts_by_ωB97M-V_kJ_per_mol": {"energy_in_a_vacuum": -139.2, "the_continuum": 77.3, "zero_point_energy": 7.6, "thermal_enthalpy": -4.1, "minus_T_times_entropy": 58.9}, "the_same_rise_by_the_structures'_B3LYP-D4_kJ_per_mol": -2.8}, "rates": [{"celsius": 25, "barrier_by_ωB97M-V_kJ_per_mol": 0.5, "log10_of_the_rate_per_second_with_1_mol_per_L_of_etchant": {"ωB97M-V": 12.7, "PBE0-D3(BJ)": 12.0, "r²SCAN-D4": 11.9, "LC-ωPBE-D3(BJ)": 11.7, "ωB97M-V in C-PCM": 12.6}}, {"celsius": 80, "barrier_by_ωB97M-V_kJ_per_mol": 12.0, "log10_of_the_rate_per_second_with_1_mol_per_L_of_etchant": {"ωB97M-V": 11.1, "PBE0-D3(BJ)": 11.8, "r²SCAN-D4": 10.7, "LC-ωPBE-D3(BJ)": 11.9, "ωB97M-V in C-PCM": 12.7}}], "no_reactants'_complex": "By ωB97M-V at 25 °C, the lowest that was found lies above both the separate reactants and a saddle or held point that leads on from it, so it's left out, and the path starts from the separate reactants.", "ways_into_side_wells": [{"from": "intermediate 1", "to": "an intermediate with the bond whole, and no new group other than water on the metal, after the oxidant has split", "point": "held point 2", "what": "No lower saddle was found for this part, in which P5–O10 forms. In its place this is the structure relaxed with P5–O10 held apart, from which DFT falls to the bonded side when it's let go.", "force_left_on_that_bond_eV_per_ang": 0.02, "free_energy_at_25_C_kJ_per_mol": {"ωB97M-V": -206.0, "PBE0-D3(BJ)": -203.2, "r²SCAN-D4": -204.7, "LC-ωPBE-D3(BJ)": -221.5, "ωB97M-V in C-PCM": -209.0}, "energy_without_thermal_terms_by_ωB97M-V_kJ_per_mol": -289.3, "centre": "Ga2", "centre's_charge": 1.2, "centre's_neighbours": [{"atoms": "Ga2–P5", "group": "PH₂(Cl), which leaves", "length_ang": 2.514, "bond_order": 0.56, "charge": 0.52}, {"atoms": "Ga2–O1", "group": "OH", "length_ang": 1.831, "bond_order": 0.73, "charge": -0.92, "hydrogen_bonds_accepted": 0, "angle_from_the_leaving_atom": 110}, {"atoms": "Ga2–O3", "group": "OH", "length_ang": 1.848, "bond_order": 0.66, "charge": -0.89, "hydrogen_bonds_accepted": 1, "angle_from_the_leaving_atom": 121}, {"atoms": "Ga2–O4", "group": "OH₂", "length_ang": 2.09, "bond_order": 0.34, "charge": -0.7, "hydrogen_bonds_accepted": 0, "angle_from_the_leaving_atom": 85}, {"atoms": "Ga2–O9", "group": "OH₂", "length_ang": 2.08, "bond_order": 0.35, "charge": -0.7, "hydrogen_bonds_accepted": 0, "angle_from_the_leaving_atom": 88}], "other_changing_bonds": [{"atoms": "P5–O10", "length_ang": 3.329, "bond_order": 0}]}, {"from": "an intermediate with the bond whole, and no new group other than water on the metal, after the oxidant has split", "to": "an intermediate with the bond whole, and a new group other than water on the metal, after the oxidant has split", "point": "saddle 2", "what": "Between the two ends of its descents, Ga2–Cl6 forms, P5–Cl6 breaks, H17 moves from O8 to O1 and H20 moves from O9 to O8.", "unstable_mode_per_cm": "211i", "that_mode_mostly_changes": ["O8–H20", "O9–H20"], "free_energy_at_25_C_kJ_per_mol": {"ωB97M-V": -204.4, "PBE0-D3(BJ)": -221.7, "r²SCAN-D4": -221.5, "LC-ωPBE-D3(BJ)": -228.1, "ωB97M-V in C-PCM": -203.1}, "energy_without_thermal_terms_by_ωB97M-V_kJ_per_mol": -288.1, "centre": "Ga2", "centre's_charge": 1.21, "centre's_neighbours": [{"atoms": "Ga2–P5", "group": "PH₂(Cl)(O), which leaves", "length_ang": 2.406, "bond_order": 0.68, "charge": 0.7}, {"atoms": "Ga2–O1", "group": "OH", "length_ang": 1.842, "bond_order": 0.67, "charge": -0.87, "hydrogen_bonds_accepted": 1, "angle_from_the_leaving_atom": 111}, {"atoms": "Ga2–O3", "group": "OH", "length_ang": 1.82, "bond_order": 0.76, "charge": -0.91, "hydrogen_bonds_accepted": 0, "angle_from_the_leaving_atom": 115}, {"atoms": "Ga2–O4", "group": "OH₂", "length_ang": 1.962, "bond_order": 0.43, "charge": -0.68, "hydrogen_bonds_accepted": 0, "angle_from_the_leaving_atom": 105}, {"atoms": "Ga2–Cl6", "group": "Cl(P)", "length_ang": 3.39, "bond_order": 0.06, "charge": -0.63, "hydrogen_bonds_accepted": 1, "angle_from_the_leaving_atom": 47}], "other_changing_bonds": [{"atoms": "P5–Cl6", "length_ang": 2.464, "bond_order": 0.38}, {"atoms": "P5–O9", "length_ang": 1.781, "bond_order": 0.55}, {"atoms": "O8–H20", "length_ang": 1.352, "bond_order": 0.3}, {"atoms": "O9–H20", "length_ang": 1.109, "bond_order": 0.53}]}], "net_reaction": {"about": "That bond's reaction with the neutral reagent, between separate molecules in the continuum with no explicit water, each at 1 mol/L but for water, which is pure. The path's own products may differ from these, as by taking up water. Against eight measured equilibria, ωB97M-V's net reactions are 28 kJ/mol (109%) too favourable for the four in which HF replaces a borate's OH, and 6 (47%) off on average for the rest.", "smiles": "ClCl + [OH][Ga]([OH])(<-[OH2])[PH2] >> PCl + [OH][Ga]([OH])(<-[OH2])[Cl]", "free_energy_at_25_C_kJ_per_mol": {"ωB97M-V": -270.4, "PBE0-D3(BJ)": -262.8, "r²SCAN-D4": -268.2, "LC-ωPBE-D3(BJ)": -271.1, "CCSD(T)": -267.2, "ωB97M-V in C-PCM": -268.5}, "energy_without_thermal_terms_by_ωB97M-V_kJ_per_mol": -270.0}, "other_saddles_or_held_points": {"about": "These are the structures' own B3LYP-D4 energies, with no thermal terms, above the separate reactants. None is on the paths above.", "list": [{"between": ["an intermediate with the bond whole, and a new group other than water on the metal, after the oxidant has split", "an intermediate with the bond whole, and a new group other than water on the metal, after the oxidant has split"], "is_a_saddle": true, "energy_kJ_per_mol": -368.7, "changing_bonds_ang": ["Ga–Cl 3.08", "O–H 1.05", "O–H 1.46"]}, {"between": ["the products' complex", "an intermediate with the bond whole, and a new group other than water on the metal, after the oxidant has split"], "is_a_saddle": true, "energy_kJ_per_mol": -367.1, "changing_bonds_ang": ["Ga–P 2.94"]}, {"between": ["an intermediate with the bond whole, and a new group other than water on the metal, after the oxidant has split", "an intermediate with the bond whole, and a new group other than water on the metal, after the oxidant has split"], "is_a_saddle": true, "energy_kJ_per_mol": -321.9, "changing_bonds_ang": ["Ga–Cl 3.32", "P–Cl 2.42", "O–H 1.16", "O–H 1.29"]}, {"between": ["the products' complex", "an intermediate with the bond whole, and no new group other than water on the metal, after the oxidant has split"], "is_a_saddle": true, "energy_kJ_per_mol": -301.8, "changing_bonds_ang": ["Ga–P 3.48"]}, {"between": ["the products' complex", "an intermediate with the bond whole, and a new group other than water on the metal, after the oxidant has split"], "is_a_saddle": true, "energy_kJ_per_mol": -301.0, "changing_bonds_ang": ["Ga–P 2.68"]}, {"between": ["an intermediate with the bond whole, and no new group other than water on the metal, after the oxidant has split", "an intermediate with the bond whole, and a new group other than water on the metal, after the oxidant has split"], "is_a_saddle": true, "energy_kJ_per_mol": -297.7, "changing_bonds_ang": ["Ga–Cl 2.97", "P–Cl 2.60"]}, {"between": ["an intermediate with the bond whole, and a new group other than water on the metal, after the oxidant has split", "an intermediate with the bond whole, and a new group other than water on the metal, after the oxidant has split"], "is_a_saddle": false, "energy_kJ_per_mol": -295.7, "changing_bonds_ang": ["P–O 3.33"]}, {"between": ["intermediate 1", "an intermediate with the bond whole, and no new group other than water on the metal, after the oxidant has split"], "is_a_saddle": false, "energy_kJ_per_mol": -279.4, "changing_bonds_ang": ["P–Cl 4.09"]}, {"between": ["intermediate 1", "an intermediate with the bond whole, and a new group other than water on the metal, after the oxidant has split"], "is_a_saddle": false, "energy_kJ_per_mol": -279.1, "changing_bonds_ang": ["P–Cl 3.69"]}, {"between": ["an intermediate with the bond whole, and no new group other than water on the metal, after the oxidant has split", "an intermediate with the bond whole, and no new group other than water on the metal, after the oxidant has split"], "is_a_saddle": true, "energy_kJ_per_mol": -274.6, "changing_bonds_ang": ["P–Cl 2.40", "P–O 1.84", "O–H 1.31", "O–H 1.12"]}]}, "starts_in_the_search": 6775, "doubts": ["Some of these results are doubtful; see the notes after them."], "series": ["Ga(OH)₂(H₂O) bound to an element of group V, in which what changes is the group that leaves", "M(OH)₂(H₂O)–PH₂, in which what changes is the element M", "Ga(OH)₂(H₂O)–PH₂ with each etchant"], "structures_ang": {"the separate cluster": ["O -1.151 -0.376 1.801", "Ga -0.416 0.372 0.276", "O -0.012 2.095 0.812", "O 1.518 -0.405 0.326", "P -1.247 -0.120 -1.848", "H -1.547 -1.241 1.620", "H 0.282 2.644 0.070", "H 1.588 -1.322 0.006", "H 1.930 -0.399 1.209", "H -0.044 0.250 -2.509", "H -0.902 -1.498 -1.764"], "held point 1": ["O -2.086 -1.640 1.012", "Ga 0.130 0.732 -0.885", "O 1.031 -0.883 -1.111", "O -1.758 0.059 -0.873", "P 0.401 2.423 -2.473", "Cl 3.776 2.116 -1.024", "Cl 5.416 1.603 0.071", "O -1.033 0.078 2.853", "O 0.450 1.155 0.904", "O 0.112 -3.033 0.197", "H -1.760 -1.102 1.778", "H 0.749 -3.241 0.897", "H -2.431 0.757 -0.814", "H -1.328 -2.242 0.797", "H -0.269 1.729 -3.515", "H -0.733 3.170 -2.056", "H -0.445 0.497 2.161", "H -0.428 -0.312 3.501", "H -1.953 -0.621 -0.119", "H 0.517 2.112 1.035", "H 0.500 -2.250 -0.286", "H 1.142 -1.105 -2.048"], "intermediate 1": ["O 0.889 1.599 -0.235", "Ga 0.707 -0.285 -0.301", "O 1.331 -0.740 -2.005", "O -0.114 -0.258 1.581", "P -1.856 -0.008 -1.217", "Cl -1.617 1.409 -2.818", "Cl -2.600 -1.877 0.796", "O 2.490 -0.706 0.666", "O 0.274 -2.326 -0.093", "O -0.577 2.343 1.816", "H 0.885 1.994 -1.119", "H 1.545 0.058 -2.509", "H -0.343 0.683 1.842", "H -0.966 -0.761 1.602", "H -2.595 -0.944 -1.962", "H -2.899 0.678 -0.571", "H 3.264 -0.296 0.242", "H 2.521 -0.435 1.600", "H -0.673 -2.470 0.165", "H 0.393 -2.777 -0.947", "H -0.010 2.296 0.994", "H -0.049 2.823 2.473"], "saddle 1": ["O -0.942 -1.842 -0.563", "Ga -1.028 -0.004 -0.163", "O -1.161 0.808 -1.818", "O 0.139 -0.305 1.418", "P 2.208 0.897 -1.050", "Cl 2.646 0.119 -3.040", "Cl 1.898 2.191 1.545", "O 1.186 -2.632 0.794", "O -1.004 1.957 0.595", "O -2.848 -0.096 0.684", "H -1.104 -2.011 -1.503", "H -1.118 0.151 -2.529", "H 0.797 0.417 1.606", "H 0.650 -1.169 1.336", "H 3.559 0.887 -0.628", "H 2.223 2.251 -1.459", "H 0.409 -2.573 0.172", "H 0.986 -3.363 1.398", "H -0.110 2.237 0.929", "H -1.233 2.591 -0.106", "H -3.011 0.481 1.451", "H -3.141 -0.991 0.931"], "the products' complex": ["O -1.003 0.712 2.145", "Ga -1.532 0.568 -1.569", "O -0.526 1.525 -0.229", "O -1.475 -1.237 -1.216", "P 2.563 -0.049 -1.396", "Cl -3.605 1.266 -1.344", "Cl -0.600 1.140 -3.486", "O -2.165 -1.645 1.384", "O 1.703 0.223 2.338", "O 2.022 0.913 -0.357", "H -1.460 -0.149 1.972", "H 0.463 1.347 -0.302", "H -3.133 -1.658 1.425", "H -0.594 -1.607 -1.383", "H 2.886 0.563 -2.618", "H 1.670 -1.081 -1.734", "H -1.946 -1.550 0.420", "H -0.067 0.471 2.352", "H 1.890 0.412 1.390", "H 1.944 -0.707 2.460", "H 3.739 -0.700 -0.988", "H -0.775 1.244 0.736"], "held point 2": ["O 1.205 2.647 0.836", "Ga 0.842 0.944 0.270", "O 1.953 -0.533 0.246", "O 0.162 0.393 2.168", "P -1.571 0.760 -0.411", "Cl -2.149 2.201 -1.752", "Cl -0.172 -0.855 -3.304", "O 0.229 -2.486 -0.581", "O 1.313 1.229 -1.736", "O -1.179 -1.812 1.666", "H 1.537 3.204 0.116", "H 2.137 -0.830 1.150", "H -0.405 1.038 2.622", "H -0.351 -0.475 2.125", "H -2.074 -0.415 -0.989", "H -2.473 0.991 0.644", "H -0.044 -2.115 -1.449", "H 0.944 -1.860 -0.299", "H 1.139 2.112 -2.102", "H 0.876 0.564 -2.355", "H -1.177 -2.550 2.294", "H -0.741 -2.152 0.842"], "saddle 2": ["O -1.628 -1.688 -0.763", "Ga -1.209 0.058 -1.171", "O -2.116 0.884 -2.515", "O 0.608 -0.216 -1.859", "P -0.927 1.363 0.830", "Cl -2.470 3.027 -0.128", "Cl 2.534 -2.098 -0.533", "O -0.026 -2.095 1.311", "O 0.208 0.316 1.719", "O 2.663 0.581 1.090", "H -2.582 -1.820 -0.645", "H -2.449 1.736 -2.181", "H 1.238 -0.861 -1.401", "H 1.114 0.591 -2.058", "H -0.072 2.458 0.933", "H -1.859 1.336 1.864", "H -0.711 -2.089 0.579", "H 0.818 -2.278 0.833", "H 1.201 0.491 1.476", "H 0.072 -0.776 1.590", "H 2.779 -0.237 0.548", "H 2.816 1.317 0.476"]}, "notes_on_the_results": {"doubts": ["The highest point of the climb is held point 1, and no saddle, so the barrier is only a rough one."]}, "run_times": ["search by a learned potential (OrbMol-v2) plus a model of solvation, 6 runs (11 to 22 atoms): 83 to 2,369 s each on 16 vCPUs (AMD EPYC, Intel Xeon).", "convergence of saddles, with the descents to their ends, by B3LYP-D4 in C-PCM water, in PySCF, 29 runs (22 atoms): 67 to 1,091 s each on 8 vCPUs (AMD EPYC, Intel Xeon).", "relaxation of the lowest candidates by B3LYP-D4 in C-PCM water, in PySCF, 9 runs (22 atoms): 193 to 531 s each on 8 vCPUs (AMD EPYC, Intel Xeon).", "vibrations by B3LYP-D4 in C-PCM water, in PySCF, 8 runs (22 atoms): 647 to 1,315 s each on 16 vCPUs (AMD EPYC, Intel Xeon).", "def2-TZVPD single points in PySCF, in four functionals in SMD water, and in ωB97M-V also in C-PCM and a vacuum, 22 runs (2 to 22 atoms): 28 to 1,109 s each on 4 vCPUs (AMD EPYC, Intel Xeon).", "relaxation of the lowest candidates by B3LYP-D4 in C-PCM water, in PySCF, 5 runs (2 to 11 atoms): 12 to 141 s each on 4 vCPUs (AMD EPYC).", "vibrations by B3LYP-D4 in C-PCM water, in PySCF, 5 runs (2 to 11 atoms): 7 to 197 s each on 4 vCPUs (AMD EPYC).", "search by a learned potential (OrbMol-v2) plus a model of solvation, 3 runs (2 to 9 atoms): 12 to 285 s each on 4 vCPUs (AMD EPYC)."]}